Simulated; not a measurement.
{"formula": "Ni2GaSi", "space_group": "P4/mmm", "property": "optical response and colour of a metal", "method": {"name": "r²SCAN", "program": "dft", "known_error": "In our tests on 21 metals, its reflectance near 633 nm missed the measured one by 4 percentage points in the median, but by 19 to 28 in copper, TiN and AuAl₂, and in an earlier test by 38 in VN."}, "notes": ["The spectrum is that of independent particles, without local fields or spin–orbit coupling. The free electrons' damping isn't calculated, but taken as 0.1 eV. The transitions between bands are smeared by 0.1 eV, and their lifetimes, which would smooth peaks and dips, are left out.", "A reflectance is a flat surface's at normal incidence, and the colour is that of its mirror reflection in daylight. They and ε are means over polarisations. The film is free-standing and has that mean ε, and the sunlight is AM1.5G. The sphere is far smaller than the wavelength, and a value for a range is a mean over photon energy.", "The lowest plasmon is taken as the first energy at which ε₁ rises through zero with an ε₂ under 2, or under 5 if that zero is sharp. The strongest peak of energy loss can lie far higher. Over 8 eV ε₁ often grazes zero, so the plasmon can be many eV wide, and another zero could have counted. Its energy hasn't been tested against measurement."], "values": {"unscreened_plasma_energy_of_free_electrons_eV": 6.2, "least_unscreened_plasma_energy_over_polarisations_eV": 5.15, "polarisation_of_plasmon_and_onset": "across c", "lowest_plasmon_eV": 19.22, "interband_onset_eV": null, "reflectance_percent": {"450 nm": 47, "550 nm": 54, "633 nm": 55, "650 nm": 55}, "permittivity_at_633_nm": {"ε1": -2.3, "ε2": 19}, "interband_ε2": {"0.5 eV": 25, "0.75 eV": 19, "1 eV": 21, "1.25 eV": 20, "1.5 eV": 20, "2 eV": 18, "3 eV": 11, "5 eV": 9.7}, "plasmonic_quality_−ε1/ε2_at_633_nm": 0.12, "colour_CIELAB": {"L*": 78, "a*": -1, "b*": 6, "C*": 6}, "sunlight_absorbed_by_an_opaque_piece_percent": 40, "daylight_through_a_10_nm_film_percent": 26, "width_of_hyperbolic_range_eV": 0.0, "absorption_of_a_small_sphere_in_water_um2_per_um3": {"400 to 700 nm": 18, "700 to 1350 nm": 6.4}, "mean_interband_ε2_from_800_to_2500_nm": 20}, "structure": {"cell": {"a": 2.784, "c": 5.886}, "sites": [["Ni", "2g", 0, 0, 0.2788], ["Ga", "1c", 0.5, 0.5, 0], ["Si", "1d", 0.5, 0.5, 0.5]], "relaxed_in": "r²SCAN", "starting_structure": "a calculated one from the Alexandria database"}, "ground_state": {"method": "r²SCAN", "program": "dft", "energy_above_hull_meV_per_atom": 100, "magnetic_order": "none"}, "notes_on_the_results": {"notes": ["The free electrons' plasma energy is 6.20 eV (6.7 across c and 5.1 along c). The plasmon is given for light polarised across c, where the crystal conducts best. That polarisation's ε₁ first rises through zero at 2.86 eV, but with an ε₂ of 12 that is too damped to count as a plasmon. The lowest zero that is sharp, or has little loss, is the plasmon at 19.22 eV.", "Up to 8 eV, the mean ε₂ of the transitions between bands has a local peak of 20 at 5.7 eV. For light polarised across c, the ε₂ of the transitions between bands is already over 1 at 0.3 eV, the lowest energy that is looked at, so no onset is given. A clear window, in which it stays under 1 just above the plasmon, is looked for only where the plasmon lies under 5 eV.", "At 633 nm, depending on the polarisation, it reflects 53% across c and 59% along c, a contrast of 6 points.", "Between 0.5 and 5 eV, a small sphere of it in water absorbs with its most prominent peak at 3.69 eV, where its cross-section for each volume is 35 μm² per μm³ and ε is 0.75 + 7.6i for the polarisation that absorbs most. The sphere's plasmon needs ε₁ near −3.5 and a small ε₂.", "From 5.71 eV to 5.95 eV, ε₁ is negative for one polarisation and positive for another, and that is the widest of several such stretches. But to count as hyperbolic it has to be larger in size than ε₂ in both, and no such range is 0.05 eV wide. Within that stretch it comes nearest at 5.81 eV, where ε is −2.6 + 17i across c and 3.0 + 19i along c."]}, "run_times": {"this_property": ["r²SCAN single point with independent-particle optics (4 atoms, 1,210 k-points, 605-point k-mesh for the optics, 53 bands, k·p interpolation between the k-points): 29 s on 4 vCPUs (AMD EPYC)."]}}